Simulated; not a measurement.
{"material": "amorphous Si₅₄Al₂₆Y₁₄B₆ oxynitride with 45% N", "nominal_atomic_percent": {"Al": 10.63, "B": 2.45, "N": 26.59, "O": 32.5, "Si": 22.09, "Y": 5.73}, "how_its_cells_were_made": "The learned potential PET-MAD-S 1.6 cooled 6 melts of about 101 atoms (starting temperature 4000 to 4400 K) at 110 to 120 K/ps, with its pressure corrected to DFT's, to 45% of their starting temperature, and then to 300 K in a few ps. VASP, in r²SCAN+rVV10 without spin, then relaxed each glass's atoms and volume at 0 K. Springs kept the hot anions from pairing. So fast a quench leaves more disorder than a real glass has, and the composition may really crystallise or unmix.", "cell": "Number 5 of 6. One cell's values scatter about the glass's.", "atoms_in_the_cell": {"Al": 11, "B": 2, "N": 27, "O": 34, "Si": 23, "Y": 6}, "structure": {"method": "A learned potential's quench, last relaxed in r²SCAN+rVV10 by our DFT code.", "cubic_cell_side_angstrom": 10.86, "positions_angstrom": {"Al": [[2.41, 7.3, 8.93], [7.57, 7.82, 0.73], [5.94, 1.4, 10.74], [6.54, 5.84, 6.27], [10.27, 3.68, 10.63], [9.11, 8.9, 2.47], [7.94, 2.93, 1.66], [10.41, 6.61, 10.3], [5.17, 3.28, 5.98], [4.43, 7.67, 2.09], [3.16, 0.79, 0.21]], "B": [[3.52, 7.93, 6.52], [10.22, 1.02, 9.55]], "N": [[2.54, 1.39, 2.07], [6.84, 3.18, 3.05], [0.4, 6.36, 6.16], [4.03, 2.21, 6.92], [7.88, 6.72, 7.37], [6.73, 2.46, 5.48], [5.66, 0.26, 7.8], [6.19, 8.34, 9.06], [2.3, 5.69, 4.1], [1.85, 10.29, 0.38], [7.97, 5.02, 5.37], [5.76, 2.57, 9.23], [5.4, 4.67, 7.34], [0.91, 7.84, 9.9], [4.73, 1.34, 3.61], [8.45, 7.16, 2.23], [10.04, 0.01, 10.63], [7.6, 1.46, 0.67], [5.42, 10.4, 10.48], [7.92, 10.57, 9.3], [1.08, 8.85, 4.68], [9.14, 9.44, 4.23], [3.49, 8.34, 9.96], [9.06, 4.26, 1.14], [2.56, 4.41, 6.58], [8.62, 7.38, 10.07], [10.32, 8.8, 6.67]], "O": [[0.85, 2.88, 0.43], [10.57, 0.44, 8.31], [10.76, 6.3, 1.16], [2.67, 7.95, 1.55], [4.75, 4.49, 4.8], [3.12, 5.74, 8.81], [6.52, 5.6, 9.57], [3.64, 3.79, 2.53], [1.3, 2.14, 7.38], [4.08, 6.72, 6.63], [8.47, 0.05, 6.27], [7.8, 3.8, 8.19], [0.71, 3.32, 2.95], [4.08, 8.9, 5.77], [9.81, 2.29, 9.6], [8.08, 9.57, 1.13], [2.27, 2.08, 4.97], [9.18, 3.0, 4.03], [4.6, 1.89, 0.87], [0.3, 4.04, 5.38], [10.12, 5.48, 3.46], [0.05, 0.89, 2.09], [10.75, 9.14, 1.83], [0.22, 0.41, 5.63], [4.75, 8.82, 3.36], [5.7, 7.89, 0.81], [10.42, 5.04, 9.47], [6.2, 7.16, 5.09], [7.44, 0.57, 3.69], [2.28, 8.12, 7.19], [3.38, 1.17, 9.39], [6.51, 9.63, 5.2], [9.62, 2.43, 6.83], [4.58, 6.13, 2.72]], "Si": [[5.07, 8.72, 10.32], [7.32, 6.97, 8.94], [10.53, 9.77, 5.25], [3.99, 2.24, 2.37], [9.4, 5.74, 1.93], [1.06, 2.19, 1.86], [6.32, 4.15, 8.76], [3.76, 5.28, 7.42], [1.5, 5.21, 5.51], [0.31, 10.52, 1.03], [0.86, 7.97, 6.19], [7.87, 10.44, 4.88], [10.81, 1.38, 6.93], [3.82, 5.02, 3.58], [4.59, 1.48, 8.33], [10.49, 3.91, 3.93], [5.42, 8.54, 4.8], [6.32, 1.76, 3.9], [6.31, 10.11, 8.94], [2.51, 2.68, 6.45], [2.14, 8.66, 0.07], [7.69, 3.61, 4.53], [8.3, 0.05, 0.09]], "Y": [[2.83, 0.25, 4.2], [9.69, 9.19, 8.77], [7.64, 1.58, 7.62], [9.6, 4.6, 7.33], [8.8, 7.16, 5.34], [1.13, 7.21, 2.94]]}}, "density": {"method": "The volume that VASP's r²SCAN+rVV10 gave after the learned potential's quench.", "known_error": "It was 4% from the measured density (root mean square) in 45 oxide glasses and dense films.", "g_per_cm3": 3.14}, "thermal_conductivity": {"method": "Calculated by the harmonic theory of Allen and Feldman, in r²SCAN+rVV10 without spin, by our plane-wave PAW DFT code. That relaxed the cell's atoms again at its volume, to 0.003 eV/Å, and found its force constants by perturbation theory, at 500 eV and Γ. They were interpolated to 4×4×4 wavevectors, with the long-ranged forces of the Born charges. A mode's diffusivity sums its couplings to the others by the heat flux, and we gave that sum's delta function a Gaussian's standard deviation of 1.5 meV, which is four spacings of the lower half of the modes. The modes have Bose–Einstein statistics, and the structure is frozen at every temperature. Anharmonicity, the long free paths of sound waves, any electrons' heat and a film's interfaces are left out.", "known_error": "It usually reads low, and it failed its check on films. For about 55 bulk oxide glasses at room temperature, it gave a median 0.8 of the measured value, and 0.65 to 1.1 for eight in ten. About a quarter of those were measured as diffusivities, which we multiplied by our own heat capacities. For 19 oxide and nitride films the median was 0.8 too, but that range was 0.5 to 1.6, and it predicted the changes between one laboratory's films no better than assuming none. In–Zn and In–Ga–Zn oxides read 0.45 to 0.75, and no oxide of Hf or Zr could be checked. Other temperatures are nearly unchecked, and the cold values can be much lower still, as Si₃N₄'s was at 100 K.", "at_300_k_w_per_m_k": 0.961, "along_x_y_and_z_at_300_k_w_per_m_k": [0.998, 1.03, 0.859], "by_temperature_w_per_m_k": {"100 K": 0.415, "150 K": 0.617, "200 K": 0.768, "250 K": 0.878, "300 K": 0.961, "400 K": 1.07, "500 K": 1.14, "600 K": 1.18}}, "dielectric_response": {"method": "Perturbation theory in r²SCAN+rVV10 by our DFT code, on a shifted 2×2×2 mesh, with the ions' part from the harmonic modes at Γ. One soft mode can dominate that part in a cell.", "known_error": "These weren't themselves checked against measurements. In 356 oxide cells both constants were a median 2% above those of a method in VASP, whose static constant erred by about 25% against measured oxides. That one was 1.6 to 1.8 times too high for five of nine films with much La or Zr, and only 0.4 to 0.6 of the four highest measured constants, those of Nb₂O₅, SrTa₂O₆, LaLuO₃ and a bismuth borate.", "electronic_dielectric_constant": 3.33, "static_dielectric_constant": 11.2, "mean_born_charges_e": {"Al": 2.73, "B": 2.19, "N": -2.32, "O": -1.92, "Si": 3.13, "Y": 3.58}}, "run_times": ["r²SCAN+rVV10 relaxation, perturbation theory with a field and Allen–Feldman sums in our DFT code (103 atoms): 445 s on 16 vCPUs (AMD EPYC)."]}